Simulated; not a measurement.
{"formula": "Ca2Au3Ga4", "space_group": "Cmce", "property": "Mössbauer parameters", "of": {"nucleus": "197Au"}, "method": {"name": "r²SCAN", "program": "dft", "known_error": "Those of linear gold(I) were 11 to 38% too small, and those of square-planar gold(III) up to 1.9 mm/s off, most of all where the measured one is near zero."}, "notes": ["Spin–orbit coupling is left out, which can move the gradients at and beside Au. In our tests it moved some heavy elements' by next to nothing, and Bi's in Bi₂Se₃ by over half.", "The line was fitted to shifts from −1.47 to +2.45 mm/s, so one outside that range may be further off."], "caution": "Some of these results are doubtful; see the notes after them.", "structure": {"cell": {"a": 5.823, "b": 15.615, "c": 7.787}, "sites": [["Ca", "8f", 0, 0.1067, 0.4047], ["Au", "4a", 0, 0, 0], ["Au", "8e", 0.25, 0.2677, 0.25], ["Ga", "8e", 0.25, 0.4353, 0.25], ["Ga", "8f", 0, 0.1782, 0.0164]], "relaxed_in": "r²SCAN", "starting_structure": "a calculated one from the Alexandria database"}, "values": {"sites": {"Au1": {"isomer_shift_mm_per_s": null, "quadrupole_splitting_mm_per_s": 0.84, "Vzz_1e21_V_per_m2": 7.54, "asymmetry": 0.54, "Vzz_axis": "at 73° to its shortest bond (to Ga)"}, "Au2": {"isomer_shift_mm_per_s": null, "quadrupole_splitting_mm_per_s": 0.6, "Vzz_1e21_V_per_m2": 5.62, "asymmetry": 0.22, "Vzz_axis": "at 90° to its shortest bond (to Ga)"}}}, "ground_state": {"method": "r²SCAN", "program": "dft", "energy_above_hull_meV_per_atom": 85, "magnetic_order": "none"}, "notes_on_the_results": {"notes": ["The parameters are for atoms at rest. Velocities are for the γ ray of 77.3 keV. The splitting has the sign of eQVzz, for the ground level's tabulated quadrupole moment Q of +547 mb (Stone, IAEA, INDC(NDS)-0833, 2021). A site's number counts its element's sites in the structure's order.", "At Au1 the isomer shift comes out as +3.39 mm/s.", "At Au1, a coarser mesh of k-points changes the quadrupole splitting by 0.04 mm/s.", "At Au2 the isomer shift comes out as +3.25 mm/s.", "At Au2, a coarser mesh of k-points changes the quadrupole splitting by 0.03 mm/s.", "By Löwdin's projections in the DFT code, Au1's d orbitals hold 9.54 electrons, and dxy + dx²−y² − (dxz + dyz)/2 − dz² is −0.03, with z along the axis of Vzz; Au2's d orbitals hold 9.58 electrons, and dxy + dx²−y² − (dxz + dyz)/2 − dz² is −0.03, with z along the axis of Vzz. These counts move charge from anions to cations, so they compare only between sites with like neighbours, and to about 0.03 electron. A positive imbalance makes Vzz more positive, but uneven p orbitals, which aren't counted, often outweigh it.", "The isomer shift is against a source in Pt, from the density at the nucleus by a straight line that is fitted to the measured shifts of 12 sites. It misses those by nearly a fifth of their range, so the shift isn't given as a value."]}, "run_times": {"this_property": ["r²SCAN single point with electric field gradients (18 atoms, 560 k-points): 1.9 min on 4 vCPUs (Intel Xeon).", "r²SCAN single point with electric field gradients on a coarser k-mesh as a check (18 atoms, 300 k-points): 49 s on 4 vCPUs (Intel Xeon).", "r²SCAN single point (18 atoms, 300 k-points): 15 s on 16 vCPUs (AMD EPYC).", "Together these used 15 vCPU-minutes."]}}